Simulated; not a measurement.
{"material": "amorphous Al₆₀Si₄₀ oxynitride with 31% N", "nominal_atomic_percent": {"Al": 24.27, "N": 18.46, "O": 41.09, "Si": 16.18}, "how_its_cells_were_made": "The learned potential PET-MAD-S 1.6 cooled 6 melts of about 100 atoms (starting temperature 3800 to 4200 K) at 84 to 92 K/ps, with its pressure corrected to DFT's, to 45% of their starting temperature, and then to 300 K in a few ps. VASP, in r²SCAN+rVV10 without spin, then relaxed each glass's atoms and volume at 0 K. Springs kept the hot anions from pairing. So fast a quench leaves more disorder than a real glass has, and the composition may really crystallise or unmix.", "cell": "Number 4 of 6. One cell's values scatter about the glass's.", "atoms_in_the_cell": {"Al": 24, "N": 18, "O": 41, "Si": 16}, "structure": {"method": "A learned potential's quench, last relaxed in r²SCAN+rVV10 by our DFT code.", "cubic_cell_side_angstrom": 10.228, "positions_angstrom": {"Al": [[0.59, 4.66, 7.49], [3.97, 5.93, 2.86], [3.46, 8.8, 4.29], [2.27, 1.67, 7.35], [9.46, 8.84, 2.28], [9.37, 0.28, 7.35], [0.65, 9.77, 5.36], [3.29, 3.38, 1.97], [10.09, 7.59, 7.78], [2.85, 1.63, 4.38], [2.75, 8.57, 7.21], [4.81, 0.66, 2.28], [1.5, 6.77, 5.18], [7.23, 6.57, 3.55], [5.98, 4.16, 3.62], [6.83, 9.51, 8.83], [5.5, 4.96, 0.24], [9.13, 2.69, 9.86], [8.96, 5.09, 5.01], [2.57, 3.75, 9.24], [6.92, 8.84, 1.4], [9.51, 10.18, 0.1], [8.31, 3.03, 6.89], [1.91, 1.44, 0.75]], "N": [[5.64, 3.03, 7.47], [5.19, 9.25, 1.55], [5.53, 6.01, 3.98], [7.85, 4.75, 3.38], [4.73, 8.22, 5.49], [9.47, 8.83, 6.56], [2.03, 8.56, 5.48], [9.18, 6.67, 9.13], [6.4, 5.58, 8.78], [9.98, 5.24, 1.38], [9.86, 8.96, 4.01], [8.23, 10.2, 1.46], [0.28, 8.81, 0.76], [1.48, 5.52, 9.12], [8.36, 2.89, 1.27], [5.63, 0.66, 9.21], [2.93, 7.6, 0.16], [2.63, 10.19, 10.18]], "O": [[3.85, 5.01, 9.57], [2.92, 3.1, 3.62], [0.6, 6.31, 6.67], [1.28, 8.47, 8.47], [8.3, 6.81, 5.01], [0.13, 1.44, 9.83], [6.31, 1.53, 2.61], [9.74, 3.98, 6.21], [3.4, 7.75, 2.81], [4.85, 4.29, 2.16], [3.12, 6.12, 4.8], [5.57, 3.0, 4.8], [7.41, 5.49, 0.78], [1.11, 1.2, 4.58], [4.96, 5.48, 6.52], [0.84, 1.13, 2.09], [5.66, 0.61, 6.0], [7.45, 4.54, 6.38], [8.54, 10.03, 8.86], [9.73, 4.14, 9.05], [7.8, 2.51, 8.68], [0.35, 3.49, 3.26], [3.37, 7.05, 7.79], [3.47, 1.92, 6.02], [0.42, 5.82, 4.06], [7.0, 8.05, 9.97], [2.4, 5.2, 2.27], [3.75, 0.24, 3.75], [5.72, 3.24, 10.19], [1.78, 3.39, 7.63], [8.52, 1.42, 6.42], [3.3, 2.05, 8.84], [7.2, 9.08, 4.83], [8.85, 1.59, 3.54], [7.89, 7.73, 2.39], [0.89, 0.62, 7.01], [4.96, 6.52, 1.27], [2.03, 3.24, 0.61], [6.54, 8.73, 7.35], [3.67, 1.7, 1.5], [3.47, 10.08, 7.7]], "Si": [[1.71, 8.78, 10.11], [8.41, 4.51, 1.76], [0.2, 1.88, 3.35], [3.89, 0.51, 9.15], [4.15, 7.96, 1.32], [5.15, 2.15, 6.08], [4.65, 6.52, 5.36], [6.11, 4.75, 7.35], [0.85, 4.94, 2.7], [7.55, 6.49, 9.57], [6.0, 9.25, 5.94], [8.69, 8.45, 5.1], [10.21, 5.53, 9.91], [7.87, 1.5, 2.22], [2.96, 6.38, 9.2], [6.13, 2.31, 8.97]]}}, "density": {"method": "The volume that VASP's r²SCAN+rVV10 gave after the learned potential's quench.", "known_error": "It was 4% from the measured density (root mean square) in 45 oxide glasses and dense films.", "g_per_cm3": 3.11}, "thermal_conductivity": {"method": "Calculated by the harmonic theory of Allen and Feldman, in r²SCAN+rVV10 without spin, by our plane-wave PAW DFT code. That relaxed the cell's atoms again at its volume, to 0.003 eV/Å, and found its force constants by perturbation theory, at 500 eV and Γ. They were interpolated to 4×4×4 wavevectors, with the long-ranged forces of the Born charges. A mode's diffusivity sums its couplings to the others by the heat flux, and we gave that sum's delta function a Gaussian's standard deviation of 1.6 meV, which is four spacings of the lower half of the modes. The modes have Bose–Einstein statistics, and the structure is frozen at every temperature. Anharmonicity, the long free paths of sound waves, any electrons' heat and a film's interfaces are left out.", "known_error": "It usually reads low, and it failed its check on films. For about 55 bulk oxide glasses at room temperature, it gave a median 0.8 of the measured value, and 0.65 to 1.1 for eight in ten. About a quarter of those were measured as diffusivities, which we multiplied by our own heat capacities. For 19 oxide and nitride films the median was 0.8 too, but that range was 0.5 to 1.6, and it predicted the changes between one laboratory's films no better than assuming none. In–Zn and In–Ga–Zn oxides read 0.45 to 0.75, and no oxide of Hf or Zr could be checked. Other temperatures are nearly unchecked, and the cold values can be much lower still, as Si₃N₄'s was at 100 K.", "cautions": ["Some of these results are doubtful; see the notes after them."], "at_300_k_w_per_m_k": 1.43, "along_x_y_and_z_at_300_k_w_per_m_k": [1.42, 1.52, 1.35], "by_temperature_w_per_m_k": {"100 K": 0.554, "150 K": 0.875, "200 K": 1.12, "250 K": 1.3, "300 K": 1.43, "400 K": 1.6, "500 K": 1.7, "600 K": 1.77}, "notes_on_the_results": {"cautions": ["In this cell, halving or doubling the Gaussian changes the value at 100 K by 14%."]}}, "dielectric_response": {"method": "Perturbation theory in r²SCAN+rVV10 by our DFT code, on a shifted 2×2×2 mesh, with the ions' part from the harmonic modes at Γ. One soft mode can dominate that part in a cell.", "known_error": "These weren't themselves checked against measurements. In 356 oxide cells both constants were a median 2% above those of a method in VASP, whose static constant erred by about 25% against measured oxides. That one was 1.6 to 1.8 times too high for five of nine films with much La or Zr, and only 0.4 to 0.6 of the four highest measured constants, those of Nb₂O₅, SrTa₂O₆, LaLuO₃ and a bismuth borate.", "electronic_dielectric_constant": 3.17, "static_dielectric_constant": 9.14, "mean_born_charges_e": {"Al": 2.8, "N": -2.24, "O": -1.92, "Si": 3.24}}, "run_times": ["r²SCAN+rVV10 relaxation, perturbation theory with a field and Allen–Feldman sums in our DFT code (99 atoms): 393 s on 16 vCPUs (AMD EPYC)."]}